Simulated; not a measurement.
{"formula": "BaAsF5", "space_group": "Pbcm", "property": "band gap", "method": {"name": "HSE06, without phonons or spin–orbit coupling, but for the values that name the coupling", "program": "dft"}, "notes": ["Coordinates of k are in the reciprocal axes of the conventional cell."], "values": {"band_gap_eV": 6.74, "gap_type": "indirect, but nearly direct", "valence_top_at": "zone-boundary point k = (0.5, 0, 0)", "conduction_bottom_at": "Γ", "least_direct_gap_eV": 6.75, "least_direct_gap_at": "zone-boundary point k = (0.5, 0, 0)", "band_gap_with_spin_orbit_eV": 6.73}, "structure": {"cell": {"a": 4.672, "b": 9.219, "c": 11.017}, "sites": [["Ba", "4c", -0.016, 0.25, 0], ["As", "4d", 0.3785, 0.5636, 0.25], ["F", "4d", 0.1123, 0.7053, 0.25], ["F", "8e", 0.1223, 0.011, 0.6214], ["F", "8e", 0.4678, 0.1877, 0.12]], "relaxed_in": "r²SCAN", "starting_structure": "a guess, made by putting other elements into another crystal's structure, and relaxing or resizing it with learned potentials"}, "ground_state": {"method": "r²SCAN", "program": "dft", "energy_above_hull_meV_per_atom": 0, "band_gap_eV": 5.77, "magnetic_order": "none"}, "notes_on_the_results": {"notes": ["The gap with spin–orbit coupling is HSE06's, less the 0.01 eV that the coupling takes from the gap in r²SCAN on this structure."], "on_the_method": {"known_error": "In our tests on 19 halides to which it gave over 6 eV, HSE06 was 2 eV narrower than the measured gap on average."}}, "run_times": {"this_property": ["HSE06 single point with band energies (28 atoms, 12 k-points, bands at 4 k-points): 32 s on 16 vCPUs (AMD EPYC).", "r²SCAN+SOC single point with band energies (28 atoms, 24 k-points, with a search for the band edges over many further k-points): 67 s on 16 vCPUs (AMD EPYC).", "Together these used 26 vCPU-minutes.", "Of these, the runs added for a study of the band edges with spin–orbit coupling (methods run: r²SCAN+SOC) used 18 vCPU-minutes.", "A calculation may also rest on runs that weren't added for it."]}}